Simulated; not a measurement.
{"property": "adsorption energy", "adsorbate": "Mo(C6H6)2", "adsorbate_name": "bis(benzene)molybdenum", "adsorbate_formula": "C12H12Mo", "surface": "TiN(111), with a full layer of O in the places of the next N, and H on one O in three", "series": ["Adsorption of compounds of Mo on TiN(111), with a full layer of O in the places of the next N, and H on one O in three, changing the ligands", "Adsorption of Mo(C6H6)2 on the metals, nitrides and oxides that meet in selective deposition, changing the surface", "Adsorption of Mo(C6H6)2 on TiN(111), changing how the surface is ended"], "definition": "The energy of the slab with one adsorbate, less those of the relaxed clean slab and the free adsorbate, so that a negative one means binding. It has no zero-point, thermal or spin–orbit term.", "method": "Plane-wave PAW DFT, with a dipole correction and Gaussian smearing of 0.2 eV, extrapolated to none. r²SCAN+rVV10 relaxed the slabs at a cutoff of 570 eV with a shifted 2×2 mesh, and their energies are single points with a shifted 3×3 mesh. rev-vdW-DF2 and vdW-DF2 each relaxed the lowest structure and its references again, with no search of its own (so a looser form may be lower in it) and with the slab scaled to its own lattice, at 510 eV (570 for vdW-DF2). The free adsorbate is in a box, at Γ with 0.01 eV of smearing, relaxed from a conformer that the learned potential OrbMol chose. The DFT code's cutoffs are the middle of a smooth edge, and its single points have its search for lower electronic states. The slab's runs have no spin, and that with the adsorbate was tested for a magnetic state.", "slab": "The slab was cut from the bulk crystal, with 7 atomic layers, of which 4 are Ti. The lowest 3 are held at the bulk's places. A held layer of O covers its back. Its cell has 48 Ti, 36 N, 24 O and 4 H, and one adsorbate on one side, which is 1.08 per nm².", "search": "The learned potential PET-MAD with D3 and another learned potential proposed poses from 240 starts and 48 further moves. DFT took a few steps in 14 trials, and went on to relax 3. The search was for the whole molecule, and didn't look for its reactions, whose products may lie much lower. A further search with PET-MAD, from 80 more starts, let the molecule's ligands slip on its metal, and DFT's trials include its best whole poses. Starts were put in contact, so a barrier may lie between the gas and a structure here.", "known_errors": "This sort of face wasn't checked against measurements. On others r²SCAN+rVV10 mostly bound small adsorbates too strongly, with mean errors of 23% for atoms, radicals and CO on bare metals, 31% for other molecules there and 41% on bare conducting compounds. Against the RPA on its own structures, on Cu, Ru, Mo and TiN, r²SCAN+rVV10 bound molecules more strongly by 0.42 eV on average (44%, in 38 cases), and atoms and radicals by 0.45 eV (12%, in 17). rev-vdW-DF2 did so by 21% and 13%. In 70 random cases, two searches that were at least as thorough as this one differed by over 0.05 eV in five (by up to 1.2 eV, or about 50%), and in a sixth only one of them found a minimum with the molecule whole. So a lower structure is missed in a few per cent or more. In 25 cases, 1.3 to 2 times the area moved the energy by 0.02 eV on average (1%), and 0.19 at most. On ten metallic faces two more held layers moved CO's and O's energies by 0.06 eV on average (2%), and by 0.13 at most.", "notes": ["The full, ordered layer is an idealised ending."], "adsorption_energy_eV": {"r²SCAN+rVV10": -1.01, "rev-vdW-DF2": -0.89, "vdW-DF2": -0.87}, "agreement": "The 3 functionals agree on the sign. They span 0.14 eV, or 14% of r²SCAN+rVV10's value.", "log10_of_the_desorption_rate_per_s": {"about": "Only an estimate, which takes the binding energy for the barrier. Its prefactor of 1e16 per second is assumed, and could be off by two or three powers of ten. Each 0.1 eV of error in the energy is about another, and r²SCAN+rVV10 mostly binds too strongly, so the true rate is probably higher, and may lie outside the range. A reaction may come first.", "150 °C": {"r²SCAN+rVV10": 4, "range_over_the_functionals": [4, 6]}, "300 °C": {"r²SCAN+rVV10": 7, "range_over_the_functionals": [7, 8]}}, "in_r²SCAN+rVV10": {"geometry": {"about": "A bond here is a distance within 0.4 Å of the sum of two covalent radii, or 0.3 Å with H.", "binding": "No atom of it is within bonding distance of the surface, and it has no ordinary hydrogen bond.", "pair_that_comes_nearest_to_a_bond_ang": {"adsorbate Mo to surface H": 2.94}, "height_of_its_lowest_C_over_the_outermost_O_ang": 2.81, "its_most_changed_bonds_free_and_adsorbed_ang": {"Mo–C": [[2.277, 2.303], [2.277, 2.302], [2.277, 2.302], [2.277, 2.301]]}, "largest_move_in_the_slab_but_for_H_ang": {"Ti": 0.02}, "shortest_distance_to_its_periodic_images_ang": 5.35}, "parts_of_the_energy_eV": {"straining_the_slab": 0.02, "straining_the_adsorbate": 0.02, "between_its_periodic_images_without_the_slab": -0.03, "joining_the_two_in_those_shapes": -1.02}, "rVV10's_term_within_the_whole_eV": -0.57, "bader_charges_e": {"net_on_the_adsorbate's_atoms": 0.16}, "dipole_of_the_free_adsorbate_debye": 0.0, "work_function_clean_and_covered_eV": [3.53, 2.9], "other_relaxed_structures": [{"binding": "No atom of it is within bonding distance of the surface, and it has no ordinary hydrogen bond.", "energy_from_the_same_zero_eV": -0.88}], "structure": {"about": "In Å, from the slab's nearest atom, with z along the outward normal.", "cell_ang": [[10.347, 0.0, 0.0], [-5.174, 8.961, 0.0], [0.0, 0.0, 31.0]], "adsorbate": ["Mo -0.01 2.97 4.03", "C 1.12 1.48 5.32", "C 1.84 2.70 5.31", "C 2.25 3.28 4.09", "C 1.94 2.63 2.86", "C 1.22 1.41 2.87", "C 0.80 0.84 4.10", "H 0.79 1.05 6.26", "H 2.06 3.20 6.25", "H 2.79 4.21 4.08", "H 2.25 3.07 1.93", "H 0.98 0.91 1.94", "H 0.24 -0.09 4.10", "C -1.98 3.29 2.88", "C -2.27 2.67 4.12", "C -1.84 3.28 5.33", "C -1.11 4.49 5.30", "C -0.81 5.10 4.06", "C -1.25 4.51 2.85", "H -2.30 2.83 1.96", "H -2.81 1.74 4.14", "H -2.06 2.80 6.28", "H -0.77 4.94 6.22", "H -0.24 6.03 4.03", "H -1.01 4.98 1.90"], "nearest_atoms_of_the_slab": ["O 0.00 0.00 0.00", "O -0.01 5.97 0.00", "H -0.01 2.97 1.10", "O -2.59 1.50 0.00", "O 2.59 4.47 0.00", "O 2.58 1.49 -0.01", "O -2.59 4.48 -0.01", "O 0.00 2.98 0.12", "Ti 0.89 1.44 -1.04", "H -5.19 2.98 1.07", "H 2.59 -1.51 1.07", "Ti -1.79 2.99 -1.04", "Ti -1.69 5.91 -1.04", "Ti 3.37 2.99 -1.04", "O -5.18 2.99 0.11", "O 2.58 -1.49 0.11", "Ti 0.90 4.55 -1.01", "Ti 0.78 -1.49 -1.03", "Ti -4.27 1.43 -1.03"]}}, "as_the_other_functionals_relaxed_it": {"rev-vdW-DF2": {"lattice_longer_by_percent": 0.1, "distance_from_its_Mo_to_H_ang": 2.97}, "vdW-DF2": {"lattice_longer_by_percent": 2.5, "distance_from_its_Mo_to_H_ang": 3.11}}, "orbital_levels_from_the_vacuum_eV": {"about": "An empty level within 1.2 eV of the vacuum is left out.", "r²SCAN+rVV10": {"free_adsorbate": {"highest_filled": -3.15, "lowest_empty": -1.27}}}, "runs_below": "They are those on the slab with its adsorbate, and any that ran out of memory. The references' had like inputs, and are left out with their warnings. The first steps were stopped after six on purpose, which the DFT code can call a failure.", "run_times": ["relaxations with a learned potential, and not DFT (137 atoms): 53 s on one shared H100.", "search for poses with the learned potential PET-MAD-S 1.6.0 and D3, 2 runs (137 atoms): 1,507 to 2,230 s each on 16 vCPUs (AMD EPYC).", "r²SCAN+rVV10 first steps from several poses in the DFT code, 4 runs (137 atoms): 644 to 1,371 s each on 8 vCPUs (AMD EPYC).", "r²SCAN+rVV10 relaxation, 3 runs (137 atoms): 120 to 533 s each on 8 vCPUs (AMD EPYC).", "r²SCAN+rVV10 single point (137 atoms): 1,395 s on 16 vCPUs (AMD EPYC).", "r²SCAN+rVV10 single point (137 atoms): 566 s on 8 vCPUs (AMD EPYC).", "run in the DFT code that needed more memory: 444 s on 8 vCPUs (AMD EPYC).", "rev-vdW-DF2 relaxation (137 atoms): 498 s on 8 vCPUs (AMD EPYC).", "rev-vdW-DF2 single point (137 atoms): 161 s on 8 vCPUs (AMD EPYC).", "vdW-DF2 relaxation (137 atoms): 797 s on 8 vCPUs (AMD EPYC).", "vdW-DF2 single point (137 atoms): 119 s on 16 vCPUs (AMD EPYC)."]}